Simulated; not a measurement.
{"material": "amorphous Al₅₇B₂₂Ge₁₆Ti₅ oxide", "nominal_atomic_percent": {"Al": 21.88, "B": 8.45, "Ge": 6.14, "O": 61.61, "Ti": 1.92}, "how_its_cells_were_made": "The learned potential PET-MAD-S 1.6 cooled 6 melts of about 99 atoms (starting temperature 3400 to 3800 K) at 93 to 100 K/ps, with its pressure corrected to DFT's, to 45% of their starting temperature, and then to 300 K in a few ps. VASP, in r²SCAN+rVV10 without spin, then relaxed each glass's atoms and volume at 0 K. Springs kept the hot anions from pairing. So fast a quench leaves more disorder than a real glass has, and the composition may really crystallise or unmix.", "caution": "Some of these results are doubtful; see the notes after them.", "cell": "Number 5 of 6. One cell's values scatter about the glass's.", "atoms_in_the_cell": {"Al": 21, "B": 9, "Ge": 6, "O": 61, "Ti": 2}, "structure": {"method": "A learned potential's quench, last relaxed in r²SCAN+rVV10 by our DFT code.", "cubic_cell_side_angstrom": 10.42, "positions_angstrom": {"Al": [[4.53, 0.59, 7.26], [3.35, 9.07, 3.6], [1.65, 5.36, 1.65], [7.54, 4.45, 7.28], [7.23, 2.0, 3.71], [5.58, 3.06, 9.87], [3.35, 10.4, 0.75], [7.96, 7.96, 1.42], [3.62, 5.91, 3.96], [10.33, 3.77, 0.33], [2.72, 2.55, 0.76], [7.64, 5.3, 10.4], [9.6, 0.08, 8.97], [10.35, 7.02, 0.38], [2.58, 7.47, 10.21], [0.57, 7.64, 7.71], [8.67, 7.47, 6.12], [0.87, 8.76, 2.24], [4.81, 3.59, 5.0], [7.88, 2.44, 1.12], [3.99, 1.33, 3.63]], "B": [[1.85, 2.94, 4.89], [2.05, 10.29, 5.78], [10.08, 0.7, 1.33], [5.27, 2.71, 7.66], [6.54, 9.46, 5.83], [7.24, 5.3, 5.07], [1.03, 8.33, 5.18], [8.1, 7.02, 8.74], [3.39, 4.75, 9.71]], "Ge": [[6.6, 0.02, 9.7], [5.24, 7.96, 8.64], [6.2, 9.94, 2.09], [3.34, 6.02, 7.05], [10.34, 1.18, 4.19], [1.78, 0.11, 8.74]], "O": [[4.5, 7.37, 7.17], [2.74, 0.39, 7.19], [7.51, 8.7, 5.67], [6.72, 1.78, 10.32], [6.97, 7.9, 8.55], [8.66, 7.02, 10.1], [7.23, 0.99, 2.27], [8.96, 3.43, 7.2], [7.51, 3.42, 2.63], [10.21, 10.33, 0.25], [5.14, 10.21, 0.6], [8.67, 1.48, 4.56], [7.6, 5.61, 8.64], [5.6, 10.28, 6.0], [0.9, 2.59, 3.93], [4.38, 7.39, 10.0], [4.02, 7.55, 3.95], [10.3, 7.82, 5.71], [4.89, 4.72, 3.37], [1.92, 8.88, 6.09], [4.79, 2.42, 6.46], [9.62, 1.98, 1.23], [8.02, 5.85, 6.07], [9.7, 8.09, 1.71], [1.35, 8.42, 3.89], [2.18, 5.37, 3.25], [4.83, 10.15, 3.23], [1.6, 7.34, 1.31], [6.14, 3.63, 8.16], [0.34, 1.35, 8.41], [3.85, 3.53, 10.24], [6.55, 4.22, 5.6], [3.9, 5.16, 5.62], [4.86, 1.79, 8.61], [9.15, 7.36, 7.8], [5.54, 2.17, 4.09], [1.48, 3.27, 6.17], [7.27, 5.81, 3.86], [0.58, 3.93, 9.09], [0.05, 0.18, 2.6], [3.0, 0.11, 4.72], [3.69, 4.93, 8.4], [2.53, 9.54, 2.03], [5.28, 9.79, 8.5], [10.38, 5.41, 1.05], [3.17, 2.8, 4.48], [2.44, 1.19, 10.08], [2.67, 9.28, 9.74], [0.4, 9.41, 8.22], [1.44, 3.53, 1.23], [7.4, 9.41, 0.46], [3.54, 1.56, 1.9], [8.57, 3.81, 0.11], [0.71, 0.4, 5.55], [7.19, 6.31, 1.4], [7.95, 0.23, 8.56], [7.02, 8.59, 2.78], [0.98, 7.2, 9.37], [6.16, 4.33, 0.51], [1.7, 6.45, 6.97], [2.74, 5.58, 0.13]], "Ti": [[6.43, 4.94, 2.43], [0.24, 3.08, 7.59]]}}, "density": {"method": "The volume that VASP's r²SCAN+rVV10 gave after the learned potential's quench.", "known_error": "It was 4% from the measured density (root mean square) in 45 oxide glasses and dense films.", "g_per_cm3": 3.19}, "thermal_conductivity": {"method": "Calculated by the harmonic theory of Allen and Feldman, in r²SCAN+rVV10 without spin, by our plane-wave PAW DFT code. That relaxed the cell's atoms again at its volume, to 0.003 eV/Å, and found its force constants by perturbation theory, at 500 eV and Γ. They were interpolated to 4×4×4 wavevectors, with the long-ranged forces of the Born charges. A mode's diffusivity sums its couplings to the others by the heat flux, and we gave that sum's delta function a Gaussian's standard deviation of 1.5 meV, which is four spacings of the lower half of the modes. The modes have Bose–Einstein statistics, and the structure is frozen at every temperature. Anharmonicity, the long free paths of sound waves, any electrons' heat and a film's interfaces are left out.", "known_error": "It usually reads low, and it failed its check on films. For about 55 bulk oxide glasses at room temperature, it gave a median 0.8 of the measured value, and 0.65 to 1.1 for eight in ten. About a quarter of those were measured as diffusivities, which we multiplied by our own heat capacities. For 19 oxide and nitride films the median was 0.8 too, but that range was 0.5 to 1.6, and it predicted the changes between one laboratory's films no better than assuming none. In–Zn and In–Ga–Zn oxides read 0.45 to 0.75, and no oxide of Hf or Zr could be checked. Other temperatures are nearly unchecked, and the cold values can be much lower still, as Si₃N₄'s was at 100 K.", "at_300_k_w_per_m_k": 1.04, "along_x_y_and_z_at_300_k_w_per_m_k": [1.09, 1.07, 0.947], "by_temperature_w_per_m_k": {"100 K": 0.458, "150 K": 0.677, "200 K": 0.836, "250 K": 0.952, "300 K": 1.04, "400 K": 1.14, "500 K": 1.21, "600 K": 1.25}}, "dielectric_response": {"method": "Perturbation theory in r²SCAN+rVV10 by our DFT code, on a shifted 2×2×2 mesh, with the ions' part from the harmonic modes at Γ. One soft mode can dominate that part in a cell.", "known_error": "These weren't themselves checked against measurements. In 356 oxide cells both constants were a median 2% above those of a method in VASP, whose static constant erred by about 25% against measured oxides. That one was 1.6 to 1.8 times too high for five of nine films with much La or Zr, and only 0.4 to 0.6 of the four highest measured constants, those of Nb₂O₅, SrTa₂O₆, LaLuO₃ and a bismuth borate.", "electronic_dielectric_constant": 2.82, "static_dielectric_constant": 6.88, "mean_born_charges_e": {"Al": 2.87, "B": 2.28, "Ge": 3.35, "O": -1.78, "Ti": 3.88}}, "notes_on_the_results": {"caution": ["In this cell, as last relaxed in r²SCAN+rVV10 by our DFT code, boron has only two neighbours within 2 Å at 1 of 9 sites. The learned potential's fast quench often leaves such atoms, which a real glass needn't have. In r²SCAN+rVV10, cells with them typically have a harmonic mode at 1,800 to 2,100 cm⁻¹, which cells without them lack."]}, "run_times": ["r²SCAN+rVV10 relaxation, perturbation theory with a field and Allen–Feldman sums in our DFT code (99 atoms): 383 s on 16 vCPUs (AMD EPYC)."]}